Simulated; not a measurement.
{"formula": "CaMg2As2", "space_group": "P-3m1", "property": "point defect", "of": {"defect": "interstitial Mg"}, "method": {"name": "HSE06 supercell at one k-point, with the atoms held where r²SCAN left them after a search in PBEsol, and corrected for its size", "program": "VASP 6.6.1, with our DFT code for the band gap and the permittivities, and pydefect 0.10.1 for the correction"}, "notes": ["Charges from +2 to 0 were calculated, in a supercell of 50 atoms whose images lie 10.4 Å apart. There, at one mean-value k-point, away from Γ, VASP relaxed six defect structures with PBEsol, and then, with r²SCAN, the best at each charge that the defect held. A relaxation stops, often at its first step in the second functional, once it is predicted to gain under 4 meV more in the first or 8 meV in the second, and that gain is counted. One that runs out of steps may have up to 50 meV left. The size correction (after Kumagai and Oba) uses a static permittivity of 13.2 to 15.6 by axis.", "Only its likeliest places were calculated, so a lower one may have been missed. Only the nearest neighbours are listed, so longer bonds may be left out.", "The remaining notes are on the crystal's structure and ground state.", "The gap in r²SCAN is typically 20 to 30% too narrow, by our tests."], "caution": "Some of these results are doubtful; see the notes after them.", "structure": {"cell": {"a": 4.347, "c": 7.117}, "sites": [["Ca", "1a", 0, 0, 0], ["Mg", "2d", "1/3", "2/3", 0.3662], ["As", "2d", "1/3", "2/3", 0.7492]], "relaxed_in": "r²SCAN", "starting_structure": "a measured one from the Crystallography Open Database"}, "values": {"host_band_gap_eV": 1.91, "stable_charges": [2, 1, 0], "further_charges_may_be_stable": true, "transition_levels": [{"charges": "+2/+1", "above_valence_band_eV": null, "below_conduction_band_eV": null}, {"charges": "+1/0", "above_valence_band_eV": null, "below_conduction_band_eV": null}]}, "ground_state": {"method": "r²SCAN", "program": "our DFT code", "energy_above_hull_meV_per_atom": 0, "magnetic_order": "none"}, "notes_on_the_results": {"notes": ["VASP then ran HSE06 on two of the defect's structures and on the perfect cell, with the atoms held. Those are the states that were stable in r²SCAN or might become so, and the hybrid hasn't tested any other charge. The valence-band top is the perfect cell's highest level, moved by r²SCAN's step from its k-point to the true top, and the gap of 1.9 eV is HSE06's by our DFT code.", "A carrier is widely spread in the hybrid. In so small a cell its exchange with itself and the size correction then make its level too deep, so that isn't settled.", "As the Fermi level rises through the gap, the defect's charge goes from +2 to +1, then 0. (+2/+1) isn't settled, and came out 1.28 eV above the valence-band top and 0.63 eV below the conduction-band bottom. (+1/0) isn't settled: at a charge of 0, a further electron may well be held like the one before it, but this method can't show by how much. It isn't known whether the defect can turn negative.", "Counting from the valence-band top, the study from r²SCAN's energies, in the same gap, has (+2/+1) shallow, about 0.11 eV from the conduction-band bottom by a hydrogen-like model; (+1/0) shallow, about 0.028 eV from the conduction-band bottom by a hydrogen-like model.", "At a charge of +2, it has 6 Mg at 2.89 Å, 6 As at 2.92 to 2.98 Å and 2 Ca at 3.58 to 3.61 Å. At a charge of +1, with one unpaired electron, it has 6 Mg at 2.88 Å, 6 As at 2.96 to 2.99 Å and 2 Ca at 3.58 Å.", "At a charge of +1 a carrier has a wide orbital, which in so small a cell gains up to 0.11 eV too much by exchange with itself, so it may be bound that much less."], "on_the_method": {"known_error": "This sort of defect wasn't checked systematically, but donors' levels deeper than 0.1 eV were 0.3 eV from measured ones on average, and anion vacancies' 0.5 eV."}}, "run_times": {"this_property": ["Our DFT code, r²SCAN single point (5 atoms, 108 k-points): 4 s on 4 vCPUs (AMD EPYC).", "Our DFT code, HSE06 single point with band energies (5 atoms, 108 k-points, bands at 2 k-points): 23 s on 16 vCPUs (AMD EPYC).", "Our DFT code, r²SCAN single point with band energies (5 atoms, 196 k-points, bands at 4 k-points): 5 s on 4 vCPUs (AMD EPYC).", "Our DFT code, r²SCAN DFPT Γ-point phonons, permittivity and Born charges with their ground state (5 atoms, 144 k-points, 405-point k-mesh for the density and further k-points of its own for the field's response): 19 s on 16 vCPUs (AMD EPYC).", "pydefect, finite-size charge corrections, 7 runs: 2 to 3 s each on 4 vCPUs (AMD EPYC), summing to 16 s.", "Its runs, timed or not, include those on the perfect crystal, and the semilocal search for the defect's structures."]}}